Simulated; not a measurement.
{"formula": "Sc3InS6", "space_group": "R3", "property": "effective masses", "method": {"name": "r²SCAN without spin–orbit coupling or phonons, as the bare bands' conductivity masses, averaged over each edge's carriers at 300 K", "program": "The DFT code and BoltzTraP2 26.3.1", "known_error": "In our tests against HSE06 with spin–orbit coupling, r²SCAN's mean masses were 8% off for the electrons of 12 semiconductors and 13% off for the holes of nine, which were mostly too light."}, "notes": ["A carrier's mass is the harmonic mean over directions.", "The distance to the next band is the least at one k-point, among the states within 0.1 eV of the edge.", "Spin–orbit coupling on its heavy atoms can change the masses markedly.", "Coordinates of k are in the reciprocal axes of the conventional cell.", "The remaining notes are on the crystal's structure and ground state.", "The gap in r²SCAN is typically 20 to 30% too narrow, by our tests."], "values": {"electron_mass_mₑ": 0.91, "electron_masses_by_direction_mₑ": {"in the ab plane": 0.8, "along c": 1.3}, "electron_density_of_states_mass_mₑ": 2.7, "effective_density_of_conduction_states_at_300_K_per_cm3": 1.1e+20, "conduction_bottom_at": "zone-boundary point k = (0, 0.5, 1)", "distance_to_the_next_conduction_band_eV": 0.51, "hole_mass_mₑ": 0.92, "hole_masses_by_direction_mₑ": {"in the ab plane": 1.3, "along c": 0.58}, "hole_density_of_states_mass_mₑ": 0.99, "effective_density_of_valence_states_at_300_K_per_cm3": 2.5e+19, "valence_top_at": "Γ", "distance_to_the_next_valence_band_eV": 0.01}, "structure": {"cell": {"a": 6.495, "c": 17.626}, "sites": [["Sc", "3a", 0, 0, 0], ["Sc", "3a", 0, 0, 0.1958], ["Sc", "3a", 0, 0, 0.5049], ["In", "3a", 0, 0, 0.7017], ["S", "9b", 0.0015, 0.69, 0.5972], ["S", "9b", 0.0107, 0.3102, 0.0975]], "relaxed_in": "r²SCAN", "starting_structure": "a calculated one from the Alexandria database"}, "ground_state": {"method": "r²SCAN", "program": "dft", "energy_above_hull_meV_per_atom": 45, "magnetic_order": "none"}, "run_times": {"this_property": ["r²SCAN single point with band energies (10 atoms, 50 k-points, bands at 56 k-points): 12 s on 4 vCPUs (AMD EPYC).", "r²SCAN single point with band energies, 4 runs (10 atoms, 50 k-points): from 14 s (bands at 263 k-points) to 17 s (bands at 300 k-points) on 16 vCPUs (AMD EPYC), summing to 62 s.", "BoltzTraP2, band interpolation and Boltzmann transport (10 atoms, 4 bands, 579 irreducible k-points): 7 s on 4 vCPUs (AMD EPYC).", "Together these used 18 vCPU-minutes."]}}